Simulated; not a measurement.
{"series": "A radical breaks one of a surface atom's bonds (the etchant: H; the atom's end groups: F₂; the atom's bonds to the solid: 2; the atom that the radical attacks: the reacting one; the kind of bond: one to the solid)", "what_changes": "the surface and its site", "about": "These values are gathered from the members' own records, and the series may have further members that aren't given here. A pair of members is compared in the methods that have both. The methods disagree on it if two put it in opposite orders, each by more than any stated margin, and it's otherwise too close to tell if one is within that margin. Signs are counted likewise. A percentage is null where the mean size is within the margin. Agreement between methods doesn't show that they're right.", "quantities": [{"quantity": "the barrier from the lowest earlier minimum on the surface to the saddle, in eV", "methods_and_checks": ["Plane-wave PAW DFT on slabs in VASP 6.6.1, with no zero-point terms. A learned potential proposed the structures, r²SCAN+rVV10 converged them, and any other method is a single point on those. For five abstractions of H from silanes and germane by H or Br atoms in the gas, whose measured activation energies are 0.03 to 0.22 eV, r²SCAN+rVV10 and HSE06-D3(BJ) gave no barrier, and CCSD(T) on r²SCAN+rVV10's paths was 67% too low, so all missed our mark. The highest step of one atom's removal didn't predict the measured activation energies of eight whole etches of Si and SiO₂, and missed our mark. Three of those, all by halogens or their atoms, had a stage for which no path to a stable product was found, and the other five were off by 0.8 eV on average (about 80%). These checks, and any counts of repeated searches, are from calculations in our DFT code, another code. The quickest 26 of 28 steps that were searched afresh in both codes had the same sort of outcome, though in one a search found only a part of the path. Their r²SCAN+rVV10 barriers and other energies differed by a mean 0.018 eV (under 2%), and by at most 0.05 eV but for two reaction energies (0.13 and 0.28 eV), whose searches probably found different products. The other 2 weren't compared. RPBE has no dispersion term, so can put a state that dispersion binds, as it does a large adsorbed molecule, far too high. The methods' agreement is therefore also counted without it. A value “on a cluster” is a hybrid's on the slab, corrected to the named method on a cluster that is cut from it, and so isn't independent of that hybrid's."], "members": [{"member": "amorphous SiO₂ with 4.1 F per nm²; site 2; (*O)₂SiF₂; bond to *O (a back bond)", "note": "Its own record lists a doubt.", "r²SCAN+rVV10": 2.38, "CCSD(T) on a cluster": 2.89, "HSE06-D3(BJ)": 2.63, "rev-vdW-DF2": 2.03, "RPBE": 2.0, "ωB97M-V on a cluster": 2.68}, {"member": "α-quartz SiO₂(0001) with 9.7 F per nm²; site 1; (*O)₂SiF₂; bond to *O (a back bond)", "note": "Its own record lists a doubt. DFT also followed a path whose top lies 0.34 eV lower. It was passed over for a side reaction or for its product, so there may be an easier way.", "r²SCAN+rVV10": 2.26, "CCSD(T) on a cluster": 2.79, "HSE06-D3(BJ)": 2.48, "rev-vdW-DF2": 1.92, "RPBE": 1.9, "ωB97M-V on a cluster": 2.56}], "agreement": {"margin": 0.03, "all methods but CCSD(T) on a cluster and RPBE and ωB97M-V on a cluster": {"on_each_member's_sign": {"agree": 2, "disagree": 0}, "on_each_pair's_order": {"agree": 1, "disagree": 0}}, "all methods": {"on_each_member's_sign": {"agree": 2, "disagree": 0}, "on_each_pair's_order": {"agree": 1, "disagree": 0}}, "HSE06-D3(BJ) against r²SCAN+rVV10": {"on_each_member's_sign": {"agree": 2, "disagree": 0}, "on_each_pair's_order": {"agree": 1, "disagree": 0}, "mean_difference": 0.235, "mean_absolute_difference_as_percent_of_the_mean_size": 10.1, "mean_absolute_difference_in_changes_between_members_as_percent_of_their_mean_size": 25.0}, "rev-vdW-DF2 against r²SCAN+rVV10": {"on_each_member's_sign": {"agree": 2, "disagree": 0}, "on_each_pair's_order": {"agree": 1, "disagree": 0}, "mean_difference": -0.345, "mean_absolute_difference_as_percent_of_the_mean_size": 14.9, "mean_absolute_difference_in_changes_between_members_as_percent_of_their_mean_size": 8.3}, "CCSD(T) on a cluster against r²SCAN+rVV10": {"on_each_member's_sign": {"agree": 2, "disagree": 0}, "on_each_pair's_order": {"agree": 1, "disagree": 0}, "mean_difference": 0.52, "mean_absolute_difference_as_percent_of_the_mean_size": 22.4, "mean_absolute_difference_in_changes_between_members_as_percent_of_their_mean_size": 16.7}, "RPBE against r²SCAN+rVV10": {"on_each_member's_sign": {"agree": 2, "disagree": 0}, "on_each_pair's_order": {"agree": 1, "disagree": 0}, "mean_difference": -0.37, "mean_absolute_difference_as_percent_of_the_mean_size": 15.9, "mean_absolute_difference_in_changes_between_members_as_percent_of_their_mean_size": 16.7}, "ωB97M-V on a cluster against r²SCAN+rVV10": {"on_each_member's_sign": {"agree": 2, "disagree": 0}, "on_each_pair's_order": {"agree": 1, "disagree": 0}, "mean_difference": 0.3, "mean_absolute_difference_as_percent_of_the_mean_size": 12.9, "mean_absolute_difference_in_changes_between_members_as_percent_of_their_mean_size": 0.0}}}, {"quantity": "the largest rise on the whole way from the reactants to the products, any desorption included, in eV", "methods_and_checks": ["Plane-wave PAW DFT on slabs in VASP 6.6.1, with no zero-point terms. A learned potential proposed the structures, r²SCAN+rVV10 converged them, and any other method is a single point on those. For five abstractions of H from silanes and germane by H or Br atoms in the gas, whose measured activation energies are 0.03 to 0.22 eV, r²SCAN+rVV10 and HSE06-D3(BJ) gave no barrier, and CCSD(T) on r²SCAN+rVV10's paths was 67% too low, so all missed our mark. The highest step of one atom's removal didn't predict the measured activation energies of eight whole etches of Si and SiO₂, and missed our mark. Three of those, all by halogens or their atoms, had a stage for which no path to a stable product was found, and the other five were off by 0.8 eV on average (about 80%). These checks, and any counts of repeated searches, are from calculations in our DFT code, another code. The quickest 26 of 28 steps that were searched afresh in both codes had the same sort of outcome, though in one a search found only a part of the path. Their r²SCAN+rVV10 barriers and other energies differed by a mean 0.018 eV (under 2%), and by at most 0.05 eV but for two reaction energies (0.13 and 0.28 eV), whose searches probably found different products. The other 2 weren't compared. RPBE has no dispersion term, so can put a state that dispersion binds, as it does a large adsorbed molecule, far too high. The methods' agreement is therefore also counted without it. A value “on a cluster” is a hybrid's on the slab, corrected to the named method on a cluster that is cut from it, and so isn't independent of that hybrid's."], "members": [{"member": "amorphous SiO₂ with 4.1 F per nm²; site 2; (*O)₂SiF₂; bond to *O (a back bond)", "note": "Its own record lists a doubt.", "r²SCAN+rVV10": 2.38, "CCSD(T) on a cluster": 2.89, "HSE06-D3(BJ)": 2.63, "rev-vdW-DF2": 2.03, "RPBE": 2.11, "ωB97M-V on a cluster": 2.68}, {"member": "α-quartz SiO₂(0001) with 9.7 F per nm²; site 1; (*O)₂SiF₂; bond to *O (a back bond)", "note": "Its own record lists a doubt.", "r²SCAN+rVV10": 2.26, "CCSD(T) on a cluster": 2.79, "HSE06-D3(BJ)": 2.48, "rev-vdW-DF2": 1.92, "RPBE": 1.95, "ωB97M-V on a cluster": 2.57}], "agreement": {"margin": 0.03, "all methods but CCSD(T) on a cluster and RPBE and ωB97M-V on a cluster": {"on_each_member's_sign": {"agree": 2, "disagree": 0}, "on_each_pair's_order": {"agree": 1, "disagree": 0}}, "all methods": {"on_each_member's_sign": {"agree": 2, "disagree": 0}, "on_each_pair's_order": {"agree": 1, "disagree": 0}}, "HSE06-D3(BJ) against r²SCAN+rVV10": {"on_each_member's_sign": {"agree": 2, "disagree": 0}, "on_each_pair's_order": {"agree": 1, "disagree": 0}, "mean_difference": 0.235, "mean_absolute_difference_as_percent_of_the_mean_size": 10.1, "mean_absolute_difference_in_changes_between_members_as_percent_of_their_mean_size": 25.0}, "rev-vdW-DF2 against r²SCAN+rVV10": {"on_each_member's_sign": {"agree": 2, "disagree": 0}, "on_each_pair's_order": {"agree": 1, "disagree": 0}, "mean_difference": -0.345, "mean_absolute_difference_as_percent_of_the_mean_size": 14.9, "mean_absolute_difference_in_changes_between_members_as_percent_of_their_mean_size": 8.3}, "CCSD(T) on a cluster against r²SCAN+rVV10": {"on_each_member's_sign": {"agree": 2, "disagree": 0}, "on_each_pair's_order": {"agree": 1, "disagree": 0}, "mean_difference": 0.52, "mean_absolute_difference_as_percent_of_the_mean_size": 22.4, "mean_absolute_difference_in_changes_between_members_as_percent_of_their_mean_size": 16.7}, "RPBE against r²SCAN+rVV10": {"on_each_member's_sign": {"agree": 2, "disagree": 0}, "on_each_pair's_order": {"agree": 1, "disagree": 0}, "mean_difference": -0.29, "mean_absolute_difference_as_percent_of_the_mean_size": 12.5, "mean_absolute_difference_in_changes_between_members_as_percent_of_their_mean_size": 33.3}, "ωB97M-V on a cluster against r²SCAN+rVV10": {"on_each_member's_sign": {"agree": 2, "disagree": 0}, "on_each_pair's_order": {"agree": 1, "disagree": 0}, "mean_difference": 0.305, "mean_absolute_difference_as_percent_of_the_mean_size": 13.1, "mean_absolute_difference_in_changes_between_members_as_percent_of_their_mean_size": 8.3}}}, {"quantity": "the saddle's energy from the gas, in eV", "methods_and_checks": ["Plane-wave PAW DFT on slabs in VASP 6.6.1, with no zero-point terms. A learned potential proposed the structures, r²SCAN+rVV10 converged them, and any other method is a single point on those. For five abstractions of H from silanes and germane by H or Br atoms in the gas, whose measured activation energies are 0.03 to 0.22 eV, r²SCAN+rVV10 and HSE06-D3(BJ) gave no barrier, and CCSD(T) on r²SCAN+rVV10's paths was 67% too low, so all missed our mark. The highest step of one atom's removal didn't predict the measured activation energies of eight whole etches of Si and SiO₂, and missed our mark. Three of those, all by halogens or their atoms, had a stage for which no path to a stable product was found, and the other five were off by 0.8 eV on average (about 80%). These checks, and any counts of repeated searches, are from calculations in our DFT code, another code. The quickest 26 of 28 steps that were searched afresh in both codes had the same sort of outcome, though in one a search found only a part of the path. Their r²SCAN+rVV10 barriers and other energies differed by a mean 0.018 eV (under 2%), and by at most 0.05 eV but for two reaction energies (0.13 and 0.28 eV), whose searches probably found different products. The other 2 weren't compared. RPBE has no dispersion term, so can put a state that dispersion binds, as it does a large adsorbed molecule, far too high. The methods' agreement is therefore also counted without it. A value “on a cluster” is a hybrid's on the slab, corrected to the named method on a cluster that is cut from it, and so isn't independent of that hybrid's."], "members": [{"member": "amorphous SiO₂ with 4.1 F per nm²; site 2; (*O)₂SiF₂; bond to *O (a back bond)", "note": "Its own record lists a doubt.", "r²SCAN+rVV10": 2.28, "CCSD(T) on a cluster": 2.84, "HSE06-D3(BJ)": 2.58, "rev-vdW-DF2": 1.93, "RPBE": 2.11, "ωB97M-V on a cluster": 2.65}, {"member": "α-quartz SiO₂(0001) with 9.7 F per nm²; site 1; (*O)₂SiF₂; bond to *O (a back bond)", "note": "Its own record lists a doubt.", "r²SCAN+rVV10": 2.19, "CCSD(T) on a cluster": 2.78, "HSE06-D3(BJ)": 2.46, "rev-vdW-DF2": 1.85, "RPBE": 1.95, "ωB97M-V on a cluster": 2.57}], "agreement": {"margin": 0.03, "all methods but CCSD(T) on a cluster and RPBE and ωB97M-V on a cluster": {"on_each_member's_sign": {"agree": 2, "disagree": 0}, "on_each_pair's_order": {"agree": 1, "disagree": 0}}, "all methods": {"on_each_member's_sign": {"agree": 2, "disagree": 0}, "on_each_pair's_order": {"agree": 1, "disagree": 0}}, "HSE06-D3(BJ) against r²SCAN+rVV10": {"on_each_member's_sign": {"agree": 2, "disagree": 0}, "on_each_pair's_order": {"agree": 1, "disagree": 0}, "mean_difference": 0.285, "mean_absolute_difference_as_percent_of_the_mean_size": 12.8, "mean_absolute_difference_in_changes_between_members_as_percent_of_their_mean_size": 33.3}, "rev-vdW-DF2 against r²SCAN+rVV10": {"on_each_member's_sign": {"agree": 2, "disagree": 0}, "on_each_pair's_order": {"agree": 1, "disagree": 0}, "mean_difference": -0.345, "mean_absolute_difference_as_percent_of_the_mean_size": 15.4, "mean_absolute_difference_in_changes_between_members_as_percent_of_their_mean_size": 11.1}, "CCSD(T) on a cluster against r²SCAN+rVV10": {"on_each_member's_sign": {"agree": 2, "disagree": 0}, "on_each_pair's_order": {"agree": 1, "disagree": 0}, "mean_difference": 0.575, "mean_absolute_difference_as_percent_of_the_mean_size": 25.7, "mean_absolute_difference_in_changes_between_members_as_percent_of_their_mean_size": 33.3}, "RPBE against r²SCAN+rVV10": {"on_each_member's_sign": {"agree": 2, "disagree": 0}, "on_each_pair's_order": {"agree": 1, "disagree": 0}, "mean_difference": -0.205, "mean_absolute_difference_as_percent_of_the_mean_size": 9.2, "mean_absolute_difference_in_changes_between_members_as_percent_of_their_mean_size": 77.8}, "ωB97M-V on a cluster against r²SCAN+rVV10": {"on_each_member's_sign": {"agree": 2, "disagree": 0}, "on_each_pair's_order": {"agree": 1, "disagree": 0}, "mean_difference": 0.375, "mean_absolute_difference_as_percent_of_the_mean_size": 16.8, "mean_absolute_difference_in_changes_between_members_as_percent_of_their_mean_size": 11.1}}}, {"quantity": "the adsorption energy, in eV", "methods_and_checks": ["Plane-wave PAW DFT on slabs in VASP 6.6.1, with no zero-point terms. A learned potential proposed the structures, r²SCAN+rVV10 converged them, and any other method is a single point on those. For five abstractions of H from silanes and germane by H or Br atoms in the gas, whose measured activation energies are 0.03 to 0.22 eV, r²SCAN+rVV10 and HSE06-D3(BJ) gave no barrier, and CCSD(T) on r²SCAN+rVV10's paths was 67% too low, so all missed our mark. The highest step of one atom's removal didn't predict the measured activation energies of eight whole etches of Si and SiO₂, and missed our mark. Three of those, all by halogens or their atoms, had a stage for which no path to a stable product was found, and the other five were off by 0.8 eV on average (about 80%). These checks, and any counts of repeated searches, are from calculations in our DFT code, another code. The quickest 26 of 28 steps that were searched afresh in both codes had the same sort of outcome, though in one a search found only a part of the path. Their r²SCAN+rVV10 barriers and other energies differed by a mean 0.018 eV (under 2%), and by at most 0.05 eV but for two reaction energies (0.13 and 0.28 eV), whose searches probably found different products. The other 2 weren't compared. RPBE has no dispersion term, so can put a state that dispersion binds, as it does a large adsorbed molecule, far too high. The methods' agreement is therefore also counted without it. A value “on a cluster” is a hybrid's on the slab, corrected to the named method on a cluster that is cut from it, and so isn't independent of that hybrid's."], "members": [{"member": "amorphous SiO₂ with 4.1 F per nm²; site 2; (*O)₂SiF₂; bond to *O (a back bond)", "note": "Its own record lists a doubt.", "r²SCAN+rVV10": -0.11, "CCSD(T) on a cluster": -0.04, "HSE06-D3(BJ)": -0.05, "rev-vdW-DF2": -0.11, "RPBE": 0.11, "ωB97M-V on a cluster": -0.03}, {"member": "α-quartz SiO₂(0001) with 9.7 F per nm²; site 1; (*O)₂SiF₂; bond to *O (a back bond)", "note": "Its own record lists a doubt.", "r²SCAN+rVV10": -0.06, "CCSD(T) on a cluster": -0.01, "HSE06-D3(BJ)": -0.02, "rev-vdW-DF2": -0.06, "RPBE": 0.05, "ωB97M-V on a cluster": 0.02}], "agreement": {"margin": 0.03, "all methods but CCSD(T) on a cluster and RPBE and ωB97M-V on a cluster": {"on_each_member's_sign": {"agree": 1, "disagree": 0, "too_close_to_tell": 1}, "on_each_pair's_order": {"agree": 0, "disagree": 0, "too_close_to_tell": 1}}, "all methods": {"on_each_member's_sign": {"agree": 0, "disagree": 2}, "on_each_pair's_order": {"agree": 0, "disagree": 1}}, "HSE06-D3(BJ) against r²SCAN+rVV10": {"on_each_member's_sign": {"agree": 1, "disagree": 0, "too_close_to_tell": 1}, "on_each_pair's_order": {"agree": 0, "disagree": 0, "too_close_to_tell": 1}, "mean_difference": 0.05, "mean_absolute_difference_as_percent_of_the_mean_size": 58.8, "mean_absolute_difference_in_changes_between_members_as_percent_of_their_mean_size": 40.0}, "rev-vdW-DF2 against r²SCAN+rVV10": {"on_each_member's_sign": {"agree": 2, "disagree": 0}, "on_each_pair's_order": {"agree": 1, "disagree": 0}, "mean_difference": 0.0, "mean_absolute_difference_as_percent_of_the_mean_size": 0.0, "mean_absolute_difference_in_changes_between_members_as_percent_of_their_mean_size": 0.0}, "CCSD(T) on a cluster against r²SCAN+rVV10": {"on_each_member's_sign": {"agree": 1, "disagree": 0, "too_close_to_tell": 1}, "on_each_pair's_order": {"agree": 0, "disagree": 0, "too_close_to_tell": 1}, "mean_difference": 0.06, "mean_absolute_difference_as_percent_of_the_mean_size": 70.6, "mean_absolute_difference_in_changes_between_members_as_percent_of_their_mean_size": 40.0}, "RPBE against r²SCAN+rVV10": {"on_each_member's_sign": {"agree": 0, "disagree": 2}, "on_each_pair's_order": {"agree": 0, "disagree": 1}, "mean_difference": 0.165, "mean_absolute_difference_as_percent_of_the_mean_size": 194.1, "mean_absolute_difference_in_changes_between_members_as_percent_of_their_mean_size": 220.0}, "ωB97M-V on a cluster against r²SCAN+rVV10": {"on_each_member's_sign": {"agree": 0, "disagree": 0, "too_close_to_tell": 2}, "on_each_pair's_order": {"agree": 1, "disagree": 0}, "mean_difference": 0.08, "mean_absolute_difference_as_percent_of_the_mean_size": 94.1, "mean_absolute_difference_in_changes_between_members_as_percent_of_their_mean_size": 0.0}}}, {"quantity": "the reaction energy, in eV", "methods_and_checks": ["Plane-wave PAW DFT on slabs in VASP 6.6.1, with no zero-point terms. A learned potential proposed the structures, r²SCAN+rVV10 converged them, and any other method is a single point on those. For five abstractions of H from silanes and germane by H or Br atoms in the gas, whose measured activation energies are 0.03 to 0.22 eV, r²SCAN+rVV10 and HSE06-D3(BJ) gave no barrier, and CCSD(T) on r²SCAN+rVV10's paths was 67% too low, so all missed our mark. The highest step of one atom's removal didn't predict the measured activation energies of eight whole etches of Si and SiO₂, and missed our mark. Three of those, all by halogens or their atoms, had a stage for which no path to a stable product was found, and the other five were off by 0.8 eV on average (about 80%). These checks, and any counts of repeated searches, are from calculations in our DFT code, another code. The quickest 26 of 28 steps that were searched afresh in both codes had the same sort of outcome, though in one a search found only a part of the path. Their r²SCAN+rVV10 barriers and other energies differed by a mean 0.018 eV (under 2%), and by at most 0.05 eV but for two reaction energies (0.13 and 0.28 eV), whose searches probably found different products. The other 2 weren't compared. RPBE has no dispersion term, so can put a state that dispersion binds, as it does a large adsorbed molecule, far too high. The methods' agreement is therefore also counted without it. A value “on a cluster” is a hybrid's on the slab, corrected to the named method on a cluster that is cut from it, and so isn't independent of that hybrid's."], "members": [{"member": "amorphous SiO₂ with 4.1 F per nm²; site 2; (*O)₂SiF₂; bond to *O (a back bond)", "note": "Its own record lists a doubt.", "r²SCAN+rVV10": 1.84, "CCSD(T) on a cluster": 2.06, "HSE06-D3(BJ)": 1.95, "rev-vdW-DF2": 1.71, "RPBE": 1.6, "ωB97M-V on a cluster": 1.97}, {"member": "α-quartz SiO₂(0001) with 9.7 F per nm²; site 1; (*O)₂SiF₂; bond to *O (a back bond)", "note": "Its own record lists a doubt.", "r²SCAN+rVV10": 1.79, "CCSD(T) on a cluster": 2.06, "HSE06-D3(BJ)": 1.94, "rev-vdW-DF2": 1.67, "RPBE": 1.72, "ωB97M-V on a cluster": 1.94}], "agreement": {"margin": 0.03, "all methods but CCSD(T) on a cluster and RPBE and ωB97M-V on a cluster": {"on_each_member's_sign": {"agree": 2, "disagree": 0}, "on_each_pair's_order": {"agree": 0, "disagree": 0, "too_close_to_tell": 1}}, "all methods": {"on_each_member's_sign": {"agree": 2, "disagree": 0}, "on_each_pair's_order": {"agree": 0, "disagree": 1}}, "HSE06-D3(BJ) against r²SCAN+rVV10": {"on_each_member's_sign": {"agree": 2, "disagree": 0}, "on_each_pair's_order": {"agree": 0, "disagree": 0, "too_close_to_tell": 1}, "mean_difference": 0.13, "mean_absolute_difference_as_percent_of_the_mean_size": 7.2, "mean_absolute_difference_in_changes_between_members_as_percent_of_their_mean_size": 80.0}, "rev-vdW-DF2 against r²SCAN+rVV10": {"on_each_member's_sign": {"agree": 2, "disagree": 0}, "on_each_pair's_order": {"agree": 1, "disagree": 0}, "mean_difference": -0.125, "mean_absolute_difference_as_percent_of_the_mean_size": 6.9, "mean_absolute_difference_in_changes_between_members_as_percent_of_their_mean_size": 20.0}, "CCSD(T) on a cluster against r²SCAN+rVV10": {"on_each_member's_sign": {"agree": 2, "disagree": 0}, "on_each_pair's_order": {"agree": 0, "disagree": 0, "too_close_to_tell": 1}, "mean_difference": 0.245, "mean_absolute_difference_as_percent_of_the_mean_size": 13.5, "mean_absolute_difference_in_changes_between_members_as_percent_of_their_mean_size": 100.0}, "RPBE against r²SCAN+rVV10": {"on_each_member's_sign": {"agree": 2, "disagree": 0}, "on_each_pair's_order": {"agree": 0, "disagree": 1}, "mean_difference": -0.155, "mean_absolute_difference_as_percent_of_the_mean_size": 8.5, "mean_absolute_difference_in_changes_between_members_as_percent_of_their_mean_size": 340.0}, "ωB97M-V on a cluster against r²SCAN+rVV10": {"on_each_member's_sign": {"agree": 2, "disagree": 0}, "on_each_pair's_order": {"agree": 0, "disagree": 0, "too_close_to_tell": 1}, "mean_difference": 0.14, "mean_absolute_difference_as_percent_of_the_mean_size": 7.7, "mean_absolute_difference_in_changes_between_members_as_percent_of_their_mean_size": 40.0}}}]}